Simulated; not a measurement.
{"formula": "MoMnFe2", "space_group": "F-43m", "property": "Bader charges", "method": {"name": "r²SCAN, with Bader's analysis of the density", "program": "our DFT code", "known_error": "In our tests on over 100 crystals, our DFT code's and VASP's mean charges of an element differed by 0.01 e in the median, and by about 0.3 e at most, in perchlorates, where our DFT code's match a calculation with all the electrons."}, "notes": ["Sites are numbered by element in the order of the structure's list, and are given only where an element's atoms differ by 0.05 e or more.", "A Bader charge is not an oxidation state: in a salt it's usually smaller, and in an alloy it also counts how the atoms share the space.", "Our own script averages the atoms' charges, and gives any maximum of the density on a bond between two like atoms of a non-metal or metalloid to those atoms.", "Electrons between the atoms, as in an electride, count as an atom's unless the density has a maximum there.", "The remaining notes are on the crystal's structure and ground state.", "r²SCAN puts the magnetic metals Cr, Fe and Co too low in energy beside many of their compounds, so one that has been made can seem unstable, most of all where that element is among its competing phases.", "r²SCAN can give a metal moments that are too large, or that the real one lacks, and can choose the wrong order."], "structure": {"cell": {"a": 5.859}, "sites": [["Mo", "4a", 0, 0, 0], ["Mn", "4c", 0.25, 0.25, 0.25], ["Fe", "4b", 0.5, 0.5, 0.5], ["Fe", "4d", 0.75, 0.75, 0.75]], "relaxed_in": "r²SCAN", "starting_structure": "a calculated one from the Open Quantum Materials Database"}, "values": {"mean_charges_e": {"Mo": 0.19, "Mn": 0.04, "Fe": -0.12}, "charges_of_unlike_sites_e": {"Fe1": -0.09, "Fe2": -0.15}, "mean_basin_volumes_Å3": {"Mo": 14.9, "Mn": 11.5, "Fe": 11.9}}, "ground_state": {"method": "r²SCAN", "program": "our DFT code", "energy_above_hull_meV_per_atom": 156, "magnetic_order": "ferrimagnetic"}, "run_times": {"this_property": ["Our DFT code, r²SCAN single point with Bader charges (4 atoms, 16×16×16 k-mesh, spin-polarised): 83 s on 4 vCPUs (Intel Xeon)."]}}